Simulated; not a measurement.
{"formula": "C18H28N2O2", "space_group": "P-1", "property": "relaxed structure and formation energy", "method": {"name": "r²SCAN+rVV10", "program": "dft", "known_error": "On molecular and organic crystals with hydrogen in our tests, none with a Hubbard U, it put 14 formation energies 0.1 eV per atom below their measured enthalpies, and made volumes 5% too small, on average. Its competing phases and elements may have used any of our builds. Put on one zero, their energies agreed within 0.13 meV per atom in nine of ten, but about one magnetic run in fifty ended in another state."}, "notes": ["The hull is built from a list of measured and predicted phases of these elements, in the same method. Most of those were relaxed by a learned potential and then loosely by DFT, which in a few left the potential's cell as it was.", "The formation energy leaves out zero-point energy, which matters with so much hydrogen.", "The cohesive energy is relative to free atoms, and not to free molecules.", "An organic compound can lie far above the hull and still keep, since its bonds change only over high barriers.", "The groups are judged by their atoms' distances, and leave out bonds to metals.", "A label such as C1 counts that element's sites, in the structure's order.", "The formation energy is relative to graphite, H₂ molecules, O₂ molecules and N₂ molecules.", "Our list of phases has no other structure of this formula, so none was compared.", "In a crystal of molecules, the gap in r²SCAN+rVV10 was typically 35 to 45% narrower than by G₀W₀ in our tests."], "values": {"formation_energy_eV_per_atom": -0.185, "energy_above_hull_meV_per_atom": 120, "cohesive_energy_eV_per_atom": 4.57, "band_gap_eV": 3.43, "gap_is_direct": false, "least_direct_gap_eV": 3.6, "density_g_per_cm3": 1.3, "volume_Å3_per_atom": 7.79, "magnetic_order": "none", "covalent_groups_of_non_metals_per_formula_unit": {"C18H28N2O2": 1}, "dimensions_of_bonding": 0, "is_polar": false, "nearest_neighbours_Å": {"H–O": 1.0, "C–H": 1.09, "C–O": 1.36, "C–C": 1.39, "C–N": 1.47}, "neighbours": {"C1, C3 and C6": "2 H at 1.09 to 1.10 Å (107 to 108° apart) and 2 C at 1.52 Å (C–C–C 110 to 111°)", "C2, C4 and C8": "2 H at 1.09 to 1.11 Å (107° apart), 1 N at 1.47 Å and 1 C at 1.50 to 1.52 Å (N–C–C 112°)", "C5": "1 O at 1.36 Å and 2 C at 1.39 and 1.40 Å", "C7": "3 C (1 at 1.39, 1 at 1.40 and 1 at 1.50 Å)", "C9": "1 H at 1.09 Å and 2 C at 1.39 Å (C–C–C 121°)", "H1, H2, H3, H4, H5, H7, H8, H9, H10, H11, H12, H13 and H14": "1 C at 1.09 to 1.11 Å", "H6": "1 O at 1.00 Å, facing 1 N at 1.75 Å (O–H···N 150°)", "O": "1 H at 1.00 Å and 1 C at 1.36 Å", "N": "3 C at 1.47 Å"}, "lowest_mixture_of_other_formulas": [{"formula": "CH4", "space_group": "I-43m", "share_of_atoms": 0.45, "formation_energy_eV_per_atom": -0.258, "structure_is_from": "the Materials Project"}, {"formula": "NH3·H2O", "space_group": "Pbca", "share_of_atoms": 0.28, "formation_energy_eV_per_atom": -0.675}, {"formula": "C", "share_of_atoms": 0.27}], "energy_above_that_mixture_meV_per_atom": 120}, "structure": {"cell": {"a": 6.072, "b": 8.109, "c": 8.548, "alpha": 70.68, "beta": 81.69, "gamma": 80.09}, "sites": [["C", "2i", -0.0029, 0.1992, 0.1028], ["C", "2i", 0.0392, 0.1687, 0.2819], ["C", "2i", 0.2156, 0.1691, 0.9972], ["C", "2i", 0.24, 0.2461, 0.4658], ["C", "2i", 0.333, 0.5549, 0.3902], ["C", "2i", 0.3824, 0.2821, 0.0124], ["C", "2i", 0.3776, 0.376, 0.4819], ["C", "2i", 0.4153, 0.2459, 0.1938], ["C", "2i", 0.4548, 0.6761, 0.4098], ["H", "2i", 0.0831, 0.6653, 0.9502], ["H", "2i", 0.1162, 0.7999, 0.6449], ["H", "2i", 0.1009, 0.0279, 0.3401], ["H", "2i", 0.1205, 0.888, 0.8986], ["H", "2i", 0.0751, 0.2597, 0.5352], ["H", "2i", 0.1408, 0.5049, 0.2607], ["H", "2i", 0.1836, 0.1992, 0.8674], ["H", "2i", 0.2866, 0.0295, 0.0419], ["H", "2i", 0.3214, 0.1102, 0.5213], ["H", "2i", 0.3187, 0.4219, 0.9582], ["H", "2i", 0.419, 0.8138, 0.3365], ["H", "2i", 0.4917, 0.1074, 0.2468], ["H", "2i", 0.4696, 0.6707, 0.7932], ["H", "2i", 0.4553, 0.7409, 0.0561], ["O", "2i", 0.1723, 0.6129, 0.2812], ["N", "2i", 0.2025, 0.2779, 0.2916]], "relaxed_in": "r²SCAN+rVV10", "before_relaxation": {"source": "a measured one from the Crystallography Open Database", "space_group": "P-1", "cell": {"a": 6.372, "b": 8.184, "c": 8.649, "alpha": 72.35, "beta": 81.74, "gamma": 80.86}, "sites": [["C", "2i", 0.0025, 0.2101, 0.1053], ["C", "2i", 0.0457, 0.1781, 0.2795], ["C", "2i", 0.2046, 0.1758, 0.9995], ["C", "2i", 0.2442, 0.2535, 0.4614], ["C", "2i", 0.3409, 0.5548, 0.3956], ["C", "2i", 0.3734, 0.2783, 0.0172], ["C", "2i", 0.3804, 0.379, 0.4791], ["C", "2i", 0.4065, 0.2431, 0.1933], ["C", "2i", 0.4597, 0.6709, 0.4179], ["H", "2i", 0.0595, 0.6709, 0.9371], ["H", "2i", 0.0857, 0.7935, 0.657], ["H", "2i", 0.0944, 0.0565, 0.3254], ["H", "2i", 0.1, 0.8642, 0.8983], ["H", "2i", 0.1077, 0.2647, 0.5256], ["H", "2i", 0.1472, 0.5338, 0.2698], ["H", "2i", 0.1752, 0.2086, 0.8864], ["H", "2i", 0.2563, 0.0534, 0.0317], ["H", "2i", 0.3132, 0.1368, 0.504], ["H", "2i", 0.3295, 0.4007, 0.971], ["H", "2i", 0.4311, 0.7872, 0.3617], ["H", "2i", 0.4619, 0.1226, 0.2366], ["H", "2i", 0.4884, 0.6871, 0.7983], ["H", "2i", 0.4931, 0.7525, 0.0428], ["O", "2i", 0.1857, 0.6153, 0.2903], ["N", "2i", 0.2075, 0.2817, 0.2902]]}}, "measured": ["Measured at an unlisted temperature: a = 6.372 Å, b = 8.184 Å, c = 8.649 Å, α = 72.35°, β = 81.74° and γ = 80.86° (Acta Crystallographica, Section E, 2004; COD 2204112). The relaxed volume is 7.7% smaller. In the measured cell, the relaxed fractional coordinates put every atom but H within 0.14 Å of its measured place, and every H within 0.29 Å. A measured place of H is often rough, above all where it was found with X-rays, which hardly see H and put it too near the atom that it is bonded to."], "notes_on_the_results": {"notes": ["DFT reaches this structure both by itself and after a learned potential has taken the relaxation's first steps. No distortion of lower symmetry was looked for, except any that an order of spins or orbitals brings, so the crystal may be unstable against one.", "Its volume ends 8% smaller than in the measured structure from which it began. The calculation leaves out thermal and zero-point expansion.", "The strongest bonds, judged by their lengths, form separate C₁₈H₂₈O₂N₂ groups, and the shortest contact between those is H–H at 2.22 Å. Between atoms other than H it is C–O at 3.36 Å.", "No moments survive from a start with parallel spins.", "The band gap is indirect, from the zone-boundary point k = (0, 0.5, 0) to the zone-boundary point k = (0.5, 0.5, 0). The least direct gap lies at the zone-boundary point k = (0.5, 0.5, 0). Here k is in the reciprocal axes of the conventional cell."]}, "run_times": {"relaxation_and_ground_state": ["The learned potential PET-MAD, first guess at the structure, which DFT may not use (50 atoms): 27 s on 4 vCPUs (Intel Xeon).", "r²SCAN+rVV10 single point, 2 runs (50 atoms, 24 k-points, spin-polarised): 10 to 14 s each on 16 vCPUs (AMD EPYC).", "r²SCAN+rVV10 relaxation, 3 runs (50 atoms): from 16 s (96 k-points, 2 steps) to 22 s (24 k-points, 14 steps) on 16 vCPUs (AMD EPYC), summing to 56 s.", "r²SCAN+rVV10 single point with band energies, 3 runs (50 atoms, 24 k-points): from 9 s (bands at 125 k-points) to 9 s (bands at 30 k-points) on 16 vCPUs (AMD EPYC), summing to 27 s.", "Together these used 30 vCPU-minutes."]}}